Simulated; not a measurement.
{"fragment": "CH2CO", "formula": "C2H2O", "face": "Pt(111)", "about": "Part of a network of reactions for the thermal atomic layer deposition of Pt on itself. The slab was cut from the crystal at rev-vdW-DF2's lattice (a = 3.954 Å), and is 6.8 Å thick, with its lowest 50% of atoms held. In rev-vdW-DF2's tests of this slab with Cl, CO and an adatom, a finer k-mesh than the energies' moved an energy of adsorption by up to 0.02 eV (1.5%), a wider cell (where the site was the same) by 0.03 eV (1.7%), and more held layers by 0.04 eV (2.7%), where the percentages are of those energies' mean size.", "method": "Plane-wave PAW DFT. rev-vdW-DF2 made the structures and vibrations, from starts that learned potentials proposed, and r²SCAN+rVV10, optB88-vdW and RPBE are single points on those structures. optB88-vdW is close kin to rev-vdW-DF2, so their agreement shows little, and RPBE has no dispersion, so it binds large fragments too weakly. A star marks what is adsorbed. Each fragment is alone in its cell on a clean face, where a film that grows is crowded and rough. Energies are electronic, with no zero-point energy unless they say so. The slab is Pt76, with its lowest 38 atoms held, in a cell of 1.29 nm² by 22.5 Å, with a dipole correction. Its k-mesh is 2×2 shifted for structures and 3×3 shifted for energies, which are extrapolated from a Gaussian smearing of 0.2 eV. Each energy had a search for lower electronic states. rev-vdW-DF2's also tested for a magnet, and the other methods have spin only where it found one. Free molecules and solids were relaxed in rev-vdW-DF2 too, in cells and meshes of their own, and each method has one cutoff for them and the slab. Atoms count as bonded within 1.22 times the sum of their covalent radii plus 0.1 Å, and hollows of different stacking aren't told apart. Wavenumbers are with the slab held still, so by the reduced mass the stretch of a bond to one of its atoms is too low, by up to about half where that atom is much the lighter.", "search": "The learned potential PET-MAD relaxed 112 starts, which were made by docking it at random sites. It then tried 64 changes to the lowest. Another learned potential relaxed 144 more starts. DFT relaxed 2 of the proposed structures.", "known_errors": ["Against 9 binding energies of H, O and small molecules on Ru, Rh and Ir, derived from measurements, the mean absolute error was 0.33 eV (29% of the mean size) in rev-vdW-DF2, 0.49 (43%) in r²SCAN+rVV10, 0.33 (29%) in optB88-vdW and 0.29 (25%) in RPBE. In rev-vdW-DF2, all of them were too strong. RPBE's error is mostly that of NH₃ and two alkanes, which it binds too weakly or not at all. In rev-vdW-DF2, 7 differences between them of over 0.2 eV (0.61 on average) were 25% off, and 100% had the right sign. So rev-vdW-DF2 missed our pass mark (0.2 eV and 25%, with differences under 50% off and 85% right in sign). Trends between faces are barely tested. No measured case had a halogen, a precursor or a large ligand, or was on Mo or a compound.", "A random 75 early fragments were searched again, about three times as hard and from another seed. In rev-vdW-DF2 that found a state over 0.1 eV lower (3% of a mean formation energy) in 6 of them, by at most 0.8 eV. The larger ones among them had had about 50 to 65 starts on PET-MAD, where later ones have 112."], "first_starts_that_became_something_else_on_PET-MAD": {"cyclo[CCH2O]*": 2}, "adsorption_energy_eV": {"reaction": "CH2CO(g) → CH2CO*", "rev-vdW-DF2": -1.85, "r²SCAN+rVV10": -2.11, "optB88-vdW": -1.83, "RPBE": -1.09, "range": "1.02 eV, 59% of their mean size (0.28 eV without RPBE)", "signs": "agree"}, "formation_energy_eV": {"reaction": "2 CH4(g) + H2O(g) → CH2CO* + 4 H2(g)", "rev-vdW-DF2": 2.01, "r²SCAN+rVV10": 2.18, "optB88-vdW": 1.95, "RPBE": 2.86, "range": "0.91 eV, 40% of their mean size (0.23 eV without RPBE)", "signs": "agree"}, "desorption": {"about": "Whole, by detailed balance with an ideal gas, assuming that every collision sticks with no barrier, on 15 sites a nm². It may react sooner. The adsorbate's atoms vibrate harmonically on a rigid slab, with imaginary modes and those under 50 cm⁻¹ raised to that, which understates the entropy of what is loosely bound.", "°C": [200, 300, 400], "rev-vdW-DF2_zero_point_change_on_adsorbing_eV": 0.09, "free_energy_of_adsorption_at_10_Pa_eV": {"rev-vdW-DF2": [-0.53, -0.26, 0.0], "r²SCAN+rVV10": [-0.79, -0.52, -0.26], "optB88-vdW": [-0.5, -0.24, 0.02], "RPBE": [0.23, 0.5, 0.76]}, "log10_rate_constant_per_s": {"rev-vdW-DF2": [-1.5, 1.7, 4.0], "r²SCAN+rVV10": [-4.3, -0.6, 2.0], "optB88-vdW": [-1.2, 2.0, 4.2], "RPBE": [6.6, 8.4, 9.7], "range": [10.9, 9.0, 7.7], "range_without_RPBE": [3.1, 2.6, 2.2]}}, "in_rev-vdW-DF2": {"bonded": "C to 1 Pt (×2)", "bonds_to_the_slab_Å": {"C1–Pt(s)": [2.07], "C4–Pt(s)": [2.02]}, "own_bonds_Å": {"C1–H2": 1.1, "C1–H3": 1.1, "C1–C4": 1.5, "C4–O5": 1.2}, "bader_charge_e": 0.01, "bader_charges_e": {"C1": -0.06, "H2": 0.08, "H3": 0.08, "C4": 0.95, "O5": -1.03}, "work_function_eV": {"clean": 5.95, "with_it": 5.84}, "d_band_centre_of_the_bonded_atoms_when_clean_eV": -2.18, "largest_move_of_a_slab_atom_Å": 0.19, "wavenumbers_cm-1": "39 136 165 282 428 455 623 665 894 1014 1033 1325 1747 2942 3013", "poses_and_their_eV_above_it_on_the_structures_mesh": [["C to 1 Pt (×2)", 0.0], ["C to 1 Pt; C to 2 Pt; O to 1 Pt", 0.39]], "structure_Å": "C1 0.00 0.00 2.11; H2 -0.83 0.52 2.61; H3 0.24 -0.94 2.63; C4 1.21 0.89 2.11; O5 1.82 1.35 3.03; Pt(s) -0.53 -0.41 0.16; Pt(s) 1.71 1.26 0.18"}, "run_times": ["a search for a fragment's poses with the learned potential PET-MAD (81 atoms): 459 s on 16 vCPUs (Intel Xeon).", "relaxations with a learned potential, and not DFT (81 atoms): 10 s on one shared H100.", "rev-vdW-DF2 relaxation of a slab, 3 runs (76 to 81 atoms): 85 to 228 s each on 16 vCPUs (AMD EPYC, Intel Xeon).", "rev-vdW-DF2 single point on a slab, with a search for lower electronic states, 3 runs (76 to 81 atoms): 46 to 647 s each on 16 vCPUs (AMD EPYC, Intel Xeon).", "r²SCAN+rVV10 single point on a slab, with a search for lower electronic states, 2 runs (76 to 81 atoms): 208 to 320 s each on 16 vCPUs (AMD EPYC).", "optB88-vdW single point on a slab, with a search for lower electronic states, 2 runs (76 to 81 atoms): 71 to 104 s each on 16 vCPUs (AMD EPYC).", "RPBE single point on a slab, with a search for lower electronic states, 2 runs (76 to 81 atoms): 78 to 127 s each on 16 vCPUs (AMD EPYC, Intel Xeon).", "rev-vdW-DF2 force constants of an adsorbate by finite differences in the DFT code (81 atoms): 889 s on 16 vCPUs (AMD EPYC)."]}